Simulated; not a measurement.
{"formula": "Sc2AgAl8", "space_group": "P4/mmm", "property": "optical response and colour of a metal", "method": {"name": "r²SCAN", "program": "dft", "known_error": "In our tests on 21 metals, its reflectance near 633 nm missed the measured one by 4 percentage points in the median, but by 19 to 28 in copper, TiN and AuAl₂, and in an earlier test by 38 in VN."}, "notes": ["The spectrum is that of independent particles, without local fields or spin–orbit coupling. The free electrons' damping isn't calculated, but taken as 0.1 eV. The transitions between bands are smeared by 0.1 eV, and their lifetimes, which would smooth peaks and dips, are left out.", "A reflectance is a flat surface's at normal incidence, and the colour is that of its mirror reflection in daylight. They and ε are means over polarisations. The film is free-standing and has that mean ε, and the sunlight is AM1.5G. The sphere is far smaller than the wavelength, and a value for a range is a mean over photon energy. The dip is the lowest clear local minimum from 390 to 750 nm, and its place is only rough.", "The lowest plasmon is taken as the first energy at which ε₁ rises through zero with an ε₂ under 2, or under 5 if that zero is sharp. The strongest peak of energy loss can lie far higher. Over 8 eV ε₁ often grazes zero, so the plasmon can be many eV wide, and another zero could have counted. Its energy hasn't been tested against measurement."], "structure": {"cell": {"a": 4.185, "c": 11.005}, "sites": [["Sc", "2g", 0, 0, 0.3197], ["Ag", "1a", 0, 0, 0], ["Al", "2e", 0, 0.5, 0.5], ["Al", "2h", 0.5, 0.5, 0.3132], ["Al", "4i", 0, 0.5, 0.1393]], "relaxed_in": "r²SCAN", "starting_structure": "a calculated one from the Alexandria database"}, "values": {"unscreened_plasma_energy_of_free_electrons_eV": 4.52, "least_unscreened_plasma_energy_over_polarisations_eV": 3.21, "polarisation_of_plasmon_and_onset": "across c", "lowest_plasmon_eV": 15.21, "interband_onset_eV": null, "reflectance_percent": {"450 nm": 62, "550 nm": 60, "633 nm": 54, "650 nm": 53}, "permittivity_at_633_nm": {"ε1": 9.7, "ε2": 27}, "dip_in_reflectance": {"wavelength_nm": 670, "reflectance_percent": 53}, "interband_ε2": {"0.5 eV": 49, "0.75 eV": 43, "1 eV": 28, "1.25 eV": 29, "1.5 eV": 25, "2 eV": 28, "3 eV": 21, "5 eV": 7.8}, "colour_CIELAB": {"L*": 81, "a*": -3, "b*": -3, "C*": 4}, "sunlight_absorbed_by_an_opaque_piece_percent": 39, "daylight_through_a_10_nm_film_percent": 13, "width_of_hyperbolic_range_eV": 0.0, "absorption_of_a_small_sphere_in_water_um2_per_um3": {"400 to 700 nm": 9.5, "700 to 1350 nm": 5.2}, "mean_interband_ε2_from_800_to_2500_nm": 34}, "ground_state": {"method": "r²SCAN", "program": "dft", "energy_above_hull_meV_per_atom": 61, "magnetic_order": "none"}, "notes_on_the_results": {"notes": ["The free electrons' plasma energy is 4.52 eV (5.0 across c and 3.2 along c). The plasmon is given for light polarised across c, where the crystal conducts best. That polarisation's ε₁ first rises through zero at 1.29 eV, but with an ε₂ of 18 that is too damped to count as a plasmon. The lowest zero that is sharp, or has little loss, is the plasmon at 15.21 eV.", "Up to 8 eV, the mean ε₂ of the transitions between bands has a local peak of 32 at 2.3 eV. For light polarised across c, the ε₂ of the transitions between bands is already over 1 at 0.3 eV, the lowest energy that is looked at, so no onset is given. A clear window, in which it stays under 1 just above the plasmon, is looked for only where the plasmon lies under 5 eV.", "At 633 nm, depending on the polarisation, it reflects 52% across c and 58% along c, a contrast of 6 points.", "The absorption of a small sphere of it in water has no strong, clear peak between 0.5 and 5 eV, but rises to 48 μm² per μm³ by 5 eV. The sphere's plasmon needs ε₁ near −3.5 and a small ε₂.", "From 0.51 eV to 1.29 eV, ε₁ is negative for one polarisation and positive for another, and that is the widest of several such stretches. But to count as hyperbolic it has to be larger in size than ε₂ in both, and no such range is 0.05 eV wide. Within that stretch it comes nearest at 1.04 eV, where ε is −17 + 22i across c and 21 + 43i along c."]}, "run_times": {"this_property": ["r²SCAN single point with independent-particle optics (11 atoms, 324 k-points, 162-point k-mesh for the optics, 101 bands, k·p interpolation between the k-points): 65 s on 4 vCPUs (AMD EPYC)."]}}